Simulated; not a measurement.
{"formula": "HAsTeO5", "space_group": "P2_1/c", "property": "band gap", "method": {"name": "HSE06, without phonons or spin–orbit coupling, but for the values that name the coupling", "program": "dft"}, "notes": ["The change that spin–orbit coupling makes to the gap is from HSE06 made self-consistent with it.", "Coordinates of k are in the reciprocal axes of the conventional cell."], "caution": "The crystal's structure or ground state is in some doubt; see the notes after the results.", "structure": {"cell": {"a": 6.237, "b": 4.695, "c": 13.865, "beta": 93.67}, "sites": [["H", "4e", 0.2519, 0.1035, 0.4442], ["As", "4e", 0.1462, 0.6644, 0.3863], ["Te", "4e", 0.3574, 0.6498, 0.6763], ["O", "4e", 0.1065, 0.0723, 0.0937], ["O", "4e", 0.1364, 0.6719, 0.7751], ["O", "4e", 0.2349, 0.5937, 0.9716], ["O", "4e", 0.3155, 0.1123, 0.8964], ["O", "4e", 0.4327, 0.229, 0.2116]], "relaxed_in": "r²SCAN+rVV10", "starting_structure": "a calculated one from the Materials Project"}, "values": {"band_gap_eV": 4.93, "gap_type": "indirect", "valence_top_at": "Γ", "conduction_bottom_at": "zone-boundary point k = (0.5, 0, 0)", "least_direct_gap_eV": 4.97, "least_direct_gap_at": "Γ", "band_gap_with_spin_orbit_eV": 4.87, "least_direct_gap_with_spin_orbit_eV": 4.9}, "ground_state": {"method": "r²SCAN+rVV10", "program": "dft", "energy_above_hull_meV_per_atom": 0, "band_gap_eV": 3.97, "band_gap_with_spin_orbit_eV": 3.92, "magnetic_order": "none"}, "notes_on_the_results": {"notes": ["The remaining notes are on the crystal's structure and ground state.", "Learned potentials relaxed some other structures of this formula and put them higher, and DFT didn't calculate them, so one may still be lower."], "on_the_method": {"known_error": "In our tests on crystals other than halides to which it gave 4 to 6 eV, HSE06 missed 14 measured band gaps by 0.4 eV on average, nearly always too narrow, and 28 edges of absorption by as much, either way."}}, "run_times": {"this_property": ["HSE06 single point with band energies, 2 runs (32 atoms, 12 k-points): 26 s (bands at 1 k-point) and 40 s (bands at 7 k-points) on 16 vCPUs (AMD EPYC).", "HSE06+SOC single point with band energies (32 atoms, 12 k-points, bands at 1 k-point): 2.1 min on 32 vCPUs (AMD EPYC).", "Together these used 86 vCPU-minutes."]}}